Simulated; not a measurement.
{"formula": "Y5Zn", "space_group": "C2/m", "property": "relaxed structure and formation energy", "method": {"name": "r²SCAN", "program": "dft", "known_error": "On alloys and other crystals with few anions or none in our tests, it missed measured formation enthalpies by 0.05 eV per atom and volumes by 1.5% on average. Its competing phases and elements may have used any of our builds. Put on one zero, their energies agreed within 0.13 meV per atom in nine of ten, but about one magnetic run in fifty ended in another state."}, "notes": ["A learned potential took the relaxation's first steps, and DFT finished it. No distortion of lower symmetry was looked for, except any that an order of spins or orbitals brings, so the crystal may be unstable against one.", "The hull is built from a list of measured and predicted phases of these elements, in the same method. Most of those were relaxed by a learned potential and then loosely by DFT, which in a few left the potential's cell as it was.", "In our tests the cohesive energies of 22 transition metals missed by 0.4 eV per atom on average, and a compound carries its elements' errors in proportion.", "The states at the Fermi level are averaged over about 0.1 eV.", "A label such as Y1 counts that element's sites, in the structure's order.", "The formation energy is relative to hcp Y (ferromagnetic in r²SCAN, unlike the real metal; the moments lower that metal by about 40 meV per Y atom) and hcp Zn.", "r²SCAN can give a metal moments that are too large, or that the real one lacks, and can choose the wrong order."], "values": {"formation_energy_eV_per_atom": -0.084, "energy_above_hull_meV_per_atom": 53, "cohesive_energy_eV_per_atom": 3.76, "band_gap_eV": 0.0, "states_at_fermi_level_per_eV_per_atom": 1.05, "unenhanced_sommerfeld_coefficient_mJ_per_K2_per_mol_of_atoms": 2.47, "density_g_per_cm3": 4.7, "volume_Å3_per_atom": 30.0, "magnetic_order": "antiferromagnetic", "kind_of_order_is_decided_in_this_method": true, "net_moment_μB_per_formula_unit": 0.0, "dimensions_of_bonding": 3, "is_polar": false, "nearest_neighbours_Å": {"Y–Zn": 3.02, "Y–Y": 3.39}, "neighbours": {"Y1": "12 Y at 3.46 to 3.78 Å", "Y2": "2 Zn at 3.15 Å (71° apart) and 11 Y at 3.48 to 3.81 Å", "Y3": "2 Zn at 3.02 Å (75° apart) and 10 Y at 3.39 to 3.70 Å", "Zn": "8 Y (4 at 3.02 and 4 at 3.15 Å) [cube]"}, "shortest_distances_of_other_pairs_Å": {"Zn–Zn": 3.67}, "lowest_mixture_of_other_formulas": [{"formula": "Y2Zn", "space_group": "Pnma", "share_of_atoms": 0.5, "formation_energy_eV_per_atom": -0.273, "structure_is_from": "OQMD"}, {"formula": "Y", "share_of_atoms": 0.5}], "energy_above_that_mixture_meV_per_atom": 53}, "structure": {"cell": {"a": 12.411, "b": 3.67, "c": 8.606, "beta": 113.31}, "sites": [["Y", "2a", 0, 0, 0], ["Y", "4i", 0.3315, 0, 0.2075], ["Y", "4i", 0.3635, 0, 0.6334], ["Zn", "2c", 0, 0, 0.5]], "relaxed_in": "r²SCAN", "before_relaxation": {"source": "a calculated one from the Alexandria database", "space_group": "C2/m", "cell": {"a": 12.278, "b": 3.672, "c": 8.537, "beta": 112.79}, "sites": [["Y", "2a", 0, 0, 0], ["Y", "4i", 0.3312, 0, 0.2049], ["Y", "4i", 0.3619, 0, 0.6371], ["Zn", "2c", 0, 0, 0.5]]}}, "notes_on_the_results": {"notes": ["Another structure of this formula, one from Alexandria in space group P4/mmm, is level with the crystal, and has nearly the same volume."]}, "run_times": {"relaxation_and_ground_state": ["The learned potential PET-MAD, first guess at the structure, which DFT may not use (6 atoms): 12 s on 4 vCPUs (AMD EPYC).", "r²SCAN single point, 2 runs (6 atoms): 13 s (288 k-points, light settings) and 37 s (60 k-points, spin-polarised) on 4 vCPUs (AMD EPYC).", "r²SCAN single point, 12 runs (spin-polarised): from 17 s (6 atoms, 288 k-points, light settings) to 2.9 min (24 atoms, 72 k-points, light settings) on 16 vCPUs (AMD EPYC), summing to 11 min.", "r²SCAN relaxation, 2 runs (spin-polarised): 31 s (6 atoms, 225 k-points, 5 steps) and 35 s (12 atoms, 120 k-points, 4 steps) on 16 vCPUs (AMD EPYC).", "r²SCAN single point with band energies (12 atoms, 300 k-points, bands at 203 k-points, spin-polarised): 73 s on 16 vCPUs (Intel Xeon).", "Together these used 3.5 vCPU-hours."]}}